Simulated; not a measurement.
{"formula": "Ru2B3", "space_group": "P6_3/mmc", "property": "thermal expansion", "method": {"name": "the quasi-harmonic approximation to first order (Grüneisen's relation), by finite displacements in r²SCAN", "program": "The DFT code for the forces and stresses, with our own scripts for the phonons and their sums", "known_error": "In our test of r²SCAN on 24 metals, mostly elements, the mean coefficient near 300 K was typically 10% from the measured one, and nine in ten were within 27%, while along an axis r²SCAN and PBEsol differed by up to 7 × 10⁻⁶/K in seven metals, and by 17 in a layered one."}, "notes": ["The phonons are frozen waves at 2 special wavevectors, in supercells of up to 40 atoms, with the crystal pulled and pushed by up to 0.8%.", "The modes and the stiffness are kept as at 0 K, so above 300 K a real crystal's coefficient usually rises further than these do.", "The full quasi-harmonic approximation, which lets the crystal soften as it swells and here, as a simplification, takes each frequency as a straight line in the strain, is no surer than the first order.", "The middle third of the modes may mix unlike ones, so its mean frequency may be that of none of them.", "In our test, a finer set of wavevectors typically moved the Grüneisen parameter of a group of modes by under 0.1, but by up to 0.4, and its mean frequency by up to 6%.", "The listed modes are at the volume of 0 K, and their Grüneisen parameters are for pressure from all sides. A single mode's is less sure than a group's, above all at a low frequency.", "In a metal the axes are much less sure than their mean.", "Left out are defects, melting and other changes of phase, and any anharmonicity beyond the modes' shift with strain.", "A mean coefficient is over the directions, and at one temperature unless a range is named. The bulk moduli are Reuss's bound. Those at 0 and 300 K are the static lattice's at those temperatures' volumes, so they have only the softening that comes from swelling. The modes are grouped by frequency, and their Grüneisen parameters are weighted by heat capacity. Those, the thermal pressures and any compliances are at the volume of 0 K with zero-point motion, and the mean coefficient is the thermal pressure over three times the modulus there.", "Wavevectors q are in the reciprocal axes of the conventional cell."], "structure": {"cell": {"a": 2.91, "c": 12.758}, "sites": [["Ru", "4f", "1/3", "2/3", 0.6399], ["B", "2c", "1/3", "2/3", 0.25], ["B", "4f", "1/3", "2/3", 0.0309]], "relaxed_in": "r²SCAN", "starting_structure": "a measured one from the Crystallography Open Database"}, "values": {"mean_linear_expansion_at_300_K_1e-6_per_K": 4.9, "expansion_by_axis_at_300_K_1e-6_per_K": {"a": 5.3, "b": 5.3, "c": 4.1}, "thermal_pressure_by_axis_at_300_K_MPa_per_K": {"a": 4.2, "b": 4.2, "c": 5.0}, "compliances_at_0_K_per_TPa": {"S11 + S12": 1.63, "S13": -0.32, "S33": 1.36}, "mean_linear_expansion_by_temperature_1e-6_per_K": {"100 K": 1.3, "200 K": 3.4, "300 K": 4.9, "400 K": 5.7, "500 K": 6.2, "700 K": 6.8, "1000 K": 7.1, "1300 K": 7.2}, "mean_linear_expansion_from_300_to_1000_K_1e-6_per_K": 6.5, "fully_quasi_harmonic_expansion_at_300_K_1e-6_per_K": 5.0, "mean_gruneisen_parameter_at_300_K": 1.47, "mean_frequency_by_third_of_the_modes_cm-1": {"lowest": 214, "middle": 471, "highest": 664}, "gruneisen_parameter_by_third_of_the_modes": {"lowest": 1.4, "middle": 1.5, "highest": 1.5}, "part_of_mean_expansion_by_third_of_the_modes_1e-6_per_K": {"lowest": 2.1, "middle": 1.7, "highest": 1.1}, "thermal_pressure_at_300_K_MPa_per_K": 4.4, "zero_point_swelling_percent_of_volume": 0.72, "volume_at_300_K_Å3_per_atom": 9.44, "density_at_300_K_g_per_cm3": 8.25, "static_bulk_modulus_GPa": 309, "bulk_modulus_at_0_K_GPa": 301, "bulk_modulus_at_300_K_GPa": 298, "heat_capacity_at_constant_pressure_at_300_K_J_per_K_mol_atoms": 17.2, "specific_heat_at_300_K_J_per_g_K": 0.366, "electrons_part_of_heat_capacity_J_per_K_mol_atoms": 0.1, "calculated_wavevectors": [{"at": "q = (1/4, 0, 1/2)", "percent_of_zone": 50.0, "modes_as_cm-1_and_gruneisen_parameter": [[129, 1.1], [129, 1.1], [164, 1.3], [164, 1.3], [196, 1.44], [196, 1.44], [217, 1.43], [217, 1.43], [227, 1.73], [227, 1.73], [291, 1.26], [291, 1.26], [467, 1.22], [467, 1.22], [499, 1.55], [499, 1.55], [520, 1.74], [520, 1.74], [536, 2.19], [536, 2.19], [583, 1.4], [583, 1.4], [631, 1.39], [631, 1.39], [681, 1.77], [681, 1.77], [696, 1.44], [696, 1.44], [727, 1.55], [727, 1.55]]}, {"at": "q = (1/4, 1/4, 1/2)", "percent_of_zone": 50.0, "modes_as_cm-1_and_gruneisen_parameter": [[209, 1.46], [209, 1.46], [221, 1.39], [221, 1.39], [233, 1.36], [233, 1.36], [266, 1.5], [266, 1.5], [275, 1.56], [275, 1.56], [301, 1.23], [301, 1.23], [506, 1.12], [506, 1.12], [517, 2.12], [517, 2.12], [523, 1.72], [523, 1.72], [546, 1.59], [546, 1.59], [590, 1.29], [590, 1.29], [605, 1.3], [605, 1.3], [695, 1.6], [695, 1.6], [710, 1.64], [710, 1.64], [720, 1.54], [720, 1.54]]}]}, "measured": ["Measured: density 8.32 g/cm³ (hexagonal, theoretical density).", "Measured: density 8.32 g/cm³ (hexagonal, theoretical density from lattice).", "Measured: volume 9.36 Å³/atom (diffraction)."], "ground_state": {"method": "r²SCAN", "program": "dft", "energy_above_hull_meV_per_atom": 0, "magnetic_order": "none"}, "notes_on_the_results": {"notes": ["The wavevectors were chosen by the learned potentials PET-OMAD and PET-MAD, which give 4.6 and 4.5 × 10⁻⁶/K for the mean coefficient, on structures that the potentials relaxed and DFT didn't. In our tests such a set typically missed a denser one's mean coefficient by 1%, and one time in ten by 4%, and an axis by three times as much.", "No mode at these wavevectors has a negative Grüneisen parameter.", "In DFT the crystal has no imaginary mode at the wavevectors that were calculated for these numbers, near the volume that zero-point motion gives it. The electrons are smeared by 0.25 eV, which can hide an instability that comes from states near the Fermi level. The crystal is stable throughout the zone in the learned potentials PET-OMAD, PET-MAD and PET-OMat, on structures that the potentials relaxed and DFT didn't.", "A separate calculation of its harmonic spectrum, by frozen waves, found no imaginary mode at its own wavevectors."]}, "run_times": {"this_property": ["The learned potential PET-OMAD, relaxation, and quasi-harmonic phonons in supercells (10-atom unit cell): 3.3 min on 4 vCPUs (AMD EPYC).", "The learned potential PET-MAD, relaxation, and quasi-harmonic phonons in supercells (10-atom unit cell): 5.1 min on 4 vCPUs (AMD EPYC).", "The learned potential PET-OMat, relaxation, and quasi-harmonic phonons in supercells (10-atom unit cell): 3.0 min on 4 vCPUs (AMD EPYC).", "r²SCAN single point, 14 runs (10 atoms, 900 k-points): 12 to 18 s each on 4 vCPUs (AMD EPYC), summing to 3.4 min.", "r²SCAN single point, 36 runs (40 atoms, 72 k-points): 26 to 42 s each on 16 vCPUs (AMD EPYC), summing to 21 min.", "Together these used 6.5 vCPU-hours."]}}